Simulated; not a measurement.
{"formula": "Ag(O2)F", "space_group": "Cmcm", "property": "phonon spectrum", "method": {"name": "harmonic phonons by finite displacements in r²SCAN+rVV10", "program": "Our DFT code for the forces and phonopy 4.13 for the interpolation, with our own scripts for the force constants and sums", "known_error": "In our tests of r²SCAN, 11 of 136 crystals with a measured structure had an imaginary mode, and in 7 crystals whose lowest mode was at 20i to 73i cm⁻¹, VASP's lay within 9 cm⁻¹ of it."}, "notes": ["Its magnetic state has less symmetry than its space group, as has any distortion that comes with it, which can split modes, and where it makes two kinds of one named point, the softer is listed.", "The LO–TO splitting is from Born charges and ε∞ found by perturbation theory in our DFT code with PBEsol, on the crystal as relaxed in PBEsol, so the longitudinal modes and the highest frequency are less sure than the rest.", "The zone's boundary is listed only where a wave doubles the cell.", "A negative frequency is an imaginary one.", "Wavevectors q are in the reciprocal axes of the conventional cell. After ≡ comes the shortest equivalent one.", "The remaining notes are on the crystal's structure and ground state.", "Where the moments lie on non-metals, the gap in r²SCAN+rVV10 can be far narrower than a hybrid functional's.", "r²SCAN+rVV10 can choose the wrong magnetic order, or give one to a crystal that really has none."], "caution": "Some of these results are doubtful; see the notes after them.", "structure": {"cell": {"a": 4.219, "b": 11.261, "c": 4.365}, "sites": [["Ag", "4c", 0, 0.166, 0.25], ["O", "8g", 0.1441, 0.4435, 0.25], ["F", "4c", 0, 0.7129, 0.25]], "relaxed_in": "r²SCAN+rVV10", "starting_structure": "a calculated one from the Materials Project"}, "values": {"has_imaginary_modes": null, "highest_frequency_cm-1": 1500, "optical_frequencies_at_gamma_cm-1": [49, 53, 58, 64, 76, 87, 98, 131, 147, 156, 165, 188, 221, 260, 268, 304, 330, 415, 431, 1414, 1497], "frequencies_at_zone_boundary_cm-1": {"q = (1, 0, 0) ≡ (0, 1, 0)": [19, 30, 40, 45, 46, 64, 66, 68, 81, 101, 135, 143, 151, 199, 208, 231, 259, 269, 305, 330, 416, 430, 1416, 1500], "q = (1/2, 1/2, 0)": [31, 36, 39, 46, 66, 82, 95, 98, 127, 143, 149, 150, 172, 203, 206, 206, 254, 268, 304, 328, 380, 380, 1410, 1492], "q = (1, 0, 1/2) ≡ (0, 1, 1/2)": [36, 36, 40, 40, 66, 66, 66, 66, 81, 81, 131, 131, 181, 181, 200, 200, 248, 248, 332, 332, 423, 423, 1456, 1456], "q = (0, 0, 1/2)": [38, 38, 43, 43, 64, 64, 74, 74, 81, 81, 115, 115, 180, 180, 210, 210, 247, 247, 332, 332, 424, 424, 1456, 1456], "q = (1/2, 1/2, 1/2)": [47, 47, 53, 53, 77, 77, 87, 87, 124, 124, 150, 150, 179, 179, 210, 210, 246, 246, 330, 330, 379, 379, 1451, 1451]}, "dispersion_cm-1": {"(ζ, 0, 0)": {"ζ = 0": [0, 0, 0, 49, 53, 58, 64, 76, 87, 98, 131, 147, 156, 165, 188, 221, 262, 268, 304, 330, 431, 453, 1414, 1497], "ζ = 1/6*": [-16, 13, 44, 52, 57, 65, 67, 88, 90, 114, 141, 148, 157, 163, 191, 217, 260, 268, 304, 329, 420, 440, 1413, 1496], "ζ = 1/4*": [-7, 19, 46, 55, 60, 65, 76, 90, 108, 127, 145, 157, 158, 161, 196, 213, 259, 268, 304, 329, 407, 425, 1413, 1495], "ζ = 1/2*": [30, 35, 41, 47, 66, 83, 89, 100, 129, 142, 149, 150, 172, 203, 205, 207, 255, 268, 304, 328, 379, 381, 1410, 1492], "ζ = 3/4*": [36, 39, 42, 43, 62, 66, 89, 104, 108, 114, 138, 147, 162, 195, 199, 215, 257, 269, 304, 329, 404, 406, 1412, 1496], "ζ = 1": [19, 30, 40, 45, 46, 64, 66, 68, 81, 101, 135, 143, 151, 199, 208, 231, 259, 269, 305, 330, 416, 430, 1416, 1500]}, "(0, ζ, 0)": {"ζ = 0": [0, 0, 0, 49, 53, 58, 64, 76, 87, 113, 131, 147, 156, 165, 221, 236, 266, 268, 304, 330, 415, 431, 1429, 1497], "ζ = 1/4*": [7, 10, 16, 47, 55, 56, 65, 75, 86, 110, 134, 147, 150, 172, 220, 235, 265, 268, 304, 330, 415, 431, 1427, 1498], "ζ = 1/2*": [13, 19, 31, 43, 52, 59, 66, 73, 85, 106, 140, 142, 147, 183, 217, 233, 263, 269, 304, 330, 415, 431, 1422, 1499], "ζ = 3/4*": [18, 27, 41, 42, 48, 63, 66, 70, 82, 102, 137, 143, 149, 193, 212, 232, 260, 269, 305, 330, 416, 430, 1418, 1500], "ζ = 1": [19, 30, 40, 45, 46, 64, 66, 68, 81, 101, 135, 143, 151, 199, 208, 231, 259, 269, 305, 330, 416, 430, 1416, 1500]}, "(0, 0, ζ)": {"ζ = 0": [0, 0, 0, 49, 53, 58, 68, 76, 87, 98, 131, 147, 165, 176, 188, 221, 260, 268, 304, 330, 415, 431, 1414, 1497], "ζ = 1/8*": [10, 12, 25, 49, 53, 62, 67, 76, 86, 93, 128, 146, 159, 184, 193, 218, 258, 263, 310, 330, 416, 431, 1417, 1494], "ζ = 1/4*": [21, 25, 38, 49, 54, 68, 70, 77, 81, 83, 119, 146, 151, 196, 201, 210, 253, 255, 320, 332, 418, 429, 1426, 1485], "ζ = 3/8*": [33, 36, 38, 47, 57, 72, 73, 73, 78, 82, 110, 130, 164, 197, 206, 208, 248, 251, 328, 333, 421, 427, 1440, 1472], "ζ = 1/2": [38, 38, 43, 43, 64, 64, 74, 74, 81, 81, 115, 115, 180, 180, 210, 210, 247, 247, 332, 332, 424, 424, 1456, 1456]}}, "density_of_states": {"bin_width_cm-1": 100, "percent_of_modes": [36, 24, 15, 12, 5, 0, 0, 0, 0, 0, 0, 0, 0, 0, 8, 0], "percent_imaginary": 0.7}, "mean_frequency_cm-1": null, "zero_point_energy_meV_per_atom": null, "vibrational_entropy_J_per_K_mol_atoms": null, "isochoric_heat_capacity_J_per_K_mol_atoms": null}, "ground_state": {"method": "r²SCAN+rVV10", "program": "our DFT code", "energy_above_hull_meV_per_atom": 70, "magnetic_order": "antiferromagnetic"}, "notes_on_the_results": {"notes": ["The force constants are from frozen waves at 8 distinct wavevectors, on a superlattice that is at least 8 Å across. One more wave was calculated, where the interpolation was imaginary. One further wave was calculated apart, and the interpolation doesn't use it.", "It isn't settled whether any mode is imaginary. The lowest calculated mode is 9i cm⁻¹ at q = (0, 1, 1/4). That mode's stiffness is within the calculation's noise of zero. It has 58% of its kinetic energy on Ag and 34% on O. O moves furthest.", "The optical frequencies at Γ are without the shift of the longitudinal modes, which takes none above the highest.", "The sums over the modes don't count as values, since they need every mode to be real, which is in doubt. With every imaginary mode, which is 0.7% of all, taken as a real one of the same size, the sums over the zone give a mean frequency of 275 cm⁻¹, a zero-point energy of 51.1 meV per atom, and at 298 K an entropy of 35.0 and a heat capacity of 21.3 J/(K·mol of atoms). The lowest gap in the spectrum runs from 235 to 246 cm⁻¹.", "The forces are those of its calculated antiferromagnetic order at 0 K.", "The dispersion's lines are in the reciprocal axes of the conventional cell, and run from Γ up to the wave that doubles the primitive cell. A point with * is interpolated, which is least sure for the lowest branches, and can make a real mode imaginary. At ζ = 0 the longitudinal modes have their shift for that direction. On a superlattice under 10 Å across, a low mode with * can be off by half or more, as one was in our test of HfVGe. A mode with * that lies below the lowest calculated one may be the interpolation's own error. The moments make some equivalent directions unlike. Each line is only one of those, and its indices don't say which. Here the interpolation may well make the lowest modes too soft.", "The remaining notes are on the crystal's structure and ground state.", "The crystal's relaxation moved far from the starting structure.", "The crystal's relaxation began in space group C2/m with 8 atoms in the primitive cell, and ended within 0.03 Å of the higher symmetry of space group Cmcm."]}, "run_times": {"this_property": ["Our DFT code, r²SCAN+rVV10 single point, 85 runs (spin-polarised): from 18 s (16 atoms, 288 k-points) to 5.1 min (64 atoms, 80 k-points) on 16 vCPUs, summing to 1.8 h.", "Our DFT code, PBEsol single point, 2 runs: 17 s (16 atoms, 54 k-points, spin-polarised) and 19 s (8 atoms, 360 k-points) on 4 vCPUs (Intel Xeon).", "Our DFT code, PBEsol single point (16 atoms, 192 k-points): 9 s on 16 vCPUs (Intel Xeon).", "Our DFT code, PBEsol relaxation, 4 runs (16 atoms): from 11 s (80 k-points, 2 steps) to 1.8 min (96 k-points, spin-polarised, 27 steps) on 16 vCPUs, summing to 2.8 min.", "Our DFT code, PBEsol single point with band energies (8 atoms, 200 k-points, bands at 537 k-points): 9 s on 16 vCPUs (Intel Xeon).", "Our DFT code, PBEsol single point with band energies, 3 runs (8 atoms, 200 k-points): from 12 s (bands at 7 k-points) to 13 s (bands at 30 k-points) on 4 vCPUs (Intel Xeon), summing to 38 s.", "Our DFT code, PBEsol DFPT permittivity and Born charges with their ground state (8 atoms, 200 k-points, further k-points of its own for the field's response): 13 s on 16 vCPUs (AMD EPYC).", "phonopy, phonon spectrum and thermal properties from given force constants (8 atoms): 3 s on 4 vCPUs (AMD EPYC).", "phonopy, phonon density of states from given force constants (8 atoms): 2 s on 4 vCPUs (Intel Xeon).", "phonopy, phonon dispersion from given force constants (8 atoms): 1 s on 4 vCPUs (AMD EPYC).", "Together these used 29 vCPU-hours."]}}